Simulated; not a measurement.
{"formula": "BaGd2Sc2O7", "space_group": "P4_2/mnm", "property": "Raman spectrum", "method": {"name": "harmonic modes at Γ, from force constants by displacements in r²SCAN, and Raman tensors by perturbation theory in PBEsol, with Placzek's formula for a powder's areas at 532 nm and 300 K, off resonance", "program": "The DFT code, with our own scripts for the modes, their symmetries and their areas", "known_error": "In our tests on 11 magnets with a gap, ten of them with a U, half of 62 measured Raman lines were met within 1.2%, and nine in ten within 3.8%."}, "notes": ["Strongest means of largest area. Widths aren't calculated, and a narrow line may stand taller.", "At third order the DFT code takes a magnet only in a GGA without a U, whose gap is usually far too narrow, and the response may then be several times too large. So the lines' areas, the permittivity and any longitudinal frequency are unsettled, and nothing that rests on them counts as a value.", "Only a few kinds of bond are examined in naming a mode's motion, so it may also stretch others.", "The magnetic order has less symmetry than the atoms, and the modes are averaged over its domains, so any splitting that it causes is left out.", "Scattering by magnons is left out.", "The remaining notes are on the crystal's structure and ground state.", "The gap in r²SCAN is typically 20 to 30% too narrow, by our tests.", "r²SCAN can choose the wrong magnetic order, or give one to a crystal that really has none."], "caution": "Some of these results are doubtful; see the notes after them.", "structure": {"cell": {"a": 5.78, "c": 19.909}, "sites": [["Ba", "4f", 0.2387, 0.2387, 0], ["Gd", "8j", 0.2195, 0.2195, 0.1854], ["Sc", "8j", 0.2406, 0.2406, 0.3958], ["O", "4e", 0, 0, 0.0951], ["O", "4e", 0, 0, 0.3667], ["O", "4g", 0.2859, 0.7141, 0], ["O", "8h", 0, 0.5, 0.1171], ["O", "8j", 0.3207, 0.3207, 0.2876]], "relaxed_in": "r²SCAN", "starting_structure": "a calculated one from the Materials Project"}, "values": {"lines_allowed_by_symmetry": 47, "strongest_line_cm-1": null, "strongest_line_percent_of_area": null, "strongest_line_efficiency_1e-9_per_cm_per_sr": null, "total_efficiency_1e-9_per_cm_per_sr": null, "lines": [{"frequency_cm-1": 53, "symmetry": "Eg", "area_percent_of_strongest": null, "kinetic_energy_and_motion": "Gd 76%"}, {"frequency_cm-1": 82, "symmetry": "Eg", "area_percent_of_strongest": null, "kinetic_energy_and_motion": "Gd 50%, Ba 35%"}, {"frequency_cm-1": 86, "symmetry": "B2g", "area_percent_of_strongest": null, "kinetic_energy_and_motion": "Gd 77%"}, {"frequency_cm-1": 89, "symmetry": "B1g", "area_percent_of_strongest": null, "kinetic_energy_and_motion": "Ba 79%"}, {"frequency_cm-1": 99, "symmetry": "Eg", "area_percent_of_strongest": null, "kinetic_energy_and_motion": "Gd 42%, Ba 34%, O 17%"}, {"frequency_cm-1": 104, "symmetry": "A1g", "area_percent_of_strongest": null, "kinetic_energy_and_motion": "Ba 64%, Gd 28%"}, {"frequency_cm-1": 110, "symmetry": "B2g", "area_percent_of_strongest": null, "kinetic_energy_and_motion": "Ba 87%"}, {"frequency_cm-1": 117, "symmetry": "B1g", "area_percent_of_strongest": null, "kinetic_energy_and_motion": "Gd 91%"}, {"frequency_cm-1": 121, "symmetry": "A1g", "area_percent_of_strongest": null, "kinetic_energy_and_motion": "Gd 67%, Ba 31%"}, {"frequency_cm-1": 128, "symmetry": "Eg", "area_percent_of_strongest": null, "kinetic_energy_and_motion": "O 64%, Ba 24%"}, {"frequency_cm-1": 138, "symmetry": "Eg", "area_percent_of_strongest": null, "kinetic_energy_and_motion": "Gd 71%, O 22%"}, {"frequency_cm-1": 141, "symmetry": "B1g", "area_percent_of_strongest": null, "kinetic_energy_and_motion": "O 87%"}, {"frequency_cm-1": 147, "symmetry": "B2g", "area_percent_of_strongest": null, "kinetic_energy_and_motion": "Gd 90%"}, {"frequency_cm-1": 169, "symmetry": "A1g", "area_percent_of_strongest": null, "kinetic_energy_and_motion": "Gd 84%"}, {"frequency_cm-1": 186, "symmetry": "Eg", "area_percent_of_strongest": null, "kinetic_energy_and_motion": "O 42%, Sc 40%, Gd 16%"}, {"frequency_cm-1": 190, "symmetry": "Eg", "area_percent_of_strongest": null, "kinetic_energy_and_motion": "Sc 41%, O 39%, Gd 19%"}, {"frequency_cm-1": 214, "symmetry": "A1g", "area_percent_of_strongest": null, "kinetic_energy_and_motion": "O 90%"}, {"frequency_cm-1": 214, "symmetry": "B2g", "area_percent_of_strongest": null, "kinetic_energy_and_motion": "O 92%"}, {"frequency_cm-1": 228, "symmetry": "Eg", "area_percent_of_strongest": null, "kinetic_energy_and_motion": "Sc 68%, O 20%"}, {"frequency_cm-1": 238, "symmetry": "A1g", "area_percent_of_strongest": null, "kinetic_energy_and_motion": "Sc 64%, O 28%"}, {"frequency_cm-1": 240, "symmetry": "B1g", "area_percent_of_strongest": null, "kinetic_energy_and_motion": "O 89%"}, {"frequency_cm-1": 247, "symmetry": "B2g", "area_percent_of_strongest": null, "kinetic_energy_and_motion": "Sc 60%, O 28%"}, {"frequency_cm-1": 269, "symmetry": "Eg", "area_percent_of_strongest": null, "kinetic_energy_and_motion": "O 93%"}, {"frequency_cm-1": 278, "symmetry": "A1g", "area_percent_of_strongest": null, "kinetic_energy_and_motion": "O 95%"}, {"frequency_cm-1": 286, "symmetry": "B2g", "area_percent_of_strongest": null, "kinetic_energy_and_motion": "O 99%"}, {"frequency_cm-1": 299, "symmetry": "Eg", "area_percent_of_strongest": null, "kinetic_energy_and_motion": "O 51%, Sc 49%"}, {"frequency_cm-1": 313, "symmetry": "Eg", "area_percent_of_strongest": null, "kinetic_energy_and_motion": "O 71%, Sc 28%"}, {"frequency_cm-1": 325, "symmetry": "A1g", "area_percent_of_strongest": null, "kinetic_energy_and_motion": "O 89%"}, {"frequency_cm-1": 325, "symmetry": "Eg", "area_percent_of_strongest": null, "kinetic_energy_and_motion": "O 79%, Sc 20%"}, {"frequency_cm-1": 329, "symmetry": "B2g", "area_percent_of_strongest": null, "kinetic_energy_and_motion": "O 82%, Sc 18%"}, {"frequency_cm-1": 353, "symmetry": "B1g", "area_percent_of_strongest": null, "kinetic_energy_and_motion": "O 99%"}, {"frequency_cm-1": 376, "symmetry": "A1g", "area_percent_of_strongest": null, "kinetic_energy_and_motion": "O 95%"}, {"frequency_cm-1": 387, "symmetry": "B2g", "area_percent_of_strongest": null, "kinetic_energy_and_motion": "O 57%, Sc 40%"}, {"frequency_cm-1": 402, "symmetry": "A1g", "area_percent_of_strongest": null, "kinetic_energy_and_motion": "Sc 73%, O 22%; stretches Sc–O"}, {"frequency_cm-1": 403, "symmetry": "Eg", "area_percent_of_strongest": null, "kinetic_energy_and_motion": "O 98%"}, {"frequency_cm-1": 420, "symmetry": "B1g", "area_percent_of_strongest": null, "kinetic_energy_and_motion": "Sc 85%"}, {"frequency_cm-1": 427, "symmetry": "B2g", "area_percent_of_strongest": null, "kinetic_energy_and_motion": "O 62%, Sc 34%"}, {"frequency_cm-1": 462, "symmetry": "Eg", "area_percent_of_strongest": null, "kinetic_energy_and_motion": "O 97%; stretches Sc–O"}, {"frequency_cm-1": 481, "symmetry": "Eg", "area_percent_of_strongest": null, "kinetic_energy_and_motion": "O 96%; stretches Sc–O"}, {"frequency_cm-1": 499, "symmetry": "A1g", "area_percent_of_strongest": null, "kinetic_energy_and_motion": "O 95%; stretches Sc–O"}, {"frequency_cm-1": 502, "symmetry": "B2g", "area_percent_of_strongest": null, "kinetic_energy_and_motion": "O 71%, Sc 28%"}, {"frequency_cm-1": 505, "symmetry": "A1g", "area_percent_of_strongest": null, "kinetic_energy_and_motion": "O 70%, Sc 27%"}, {"frequency_cm-1": 516, "symmetry": "Eg", "area_percent_of_strongest": null, "kinetic_energy_and_motion": "O 99%; stretches Sc–O"}, {"frequency_cm-1": 534, "symmetry": "Eg", "area_percent_of_strongest": null, "kinetic_energy_and_motion": "O 96%; stretches Sc–O"}, {"frequency_cm-1": 556, "symmetry": "Eg", "area_percent_of_strongest": null, "kinetic_energy_and_motion": "O 92%; stretches Sc–O"}, {"frequency_cm-1": 655, "symmetry": "B2g", "area_percent_of_strongest": null, "kinetic_energy_and_motion": "O 92%; stretches Sc–O"}, {"frequency_cm-1": 716, "symmetry": "Eg", "area_percent_of_strongest": null, "kinetic_energy_and_motion": "O 100%; stretches Sc–O"}], "optical_modes_by_where_symmetry_allows_them": {"Raman": "11A1g + 6B1g + 11B2g + 19Eg", "infrared": "10A2u + 20Eu", "neither Raman nor infrared": "4A1u + 6A2g + 11B1u + 4B2u"}, "mean_electronic_permittivity_in_PBEsol": null}, "ground_state": {"method": "r²SCAN", "program": "dft", "energy_above_hull_meV_per_atom": 0, "magnetic_order": "antiferromagnetic", "kind_of_order_is_decided_in_this_method": false}, "notes_on_the_results": {"notes": ["By the unsettled areas, the line of largest area, at 141 cm⁻¹ and of symmetry B1g, has an efficiency of 69.0 × 10⁻⁹ per cm and steradian, and 13% of the area of all the lines. Together, they have 544 × 10⁻⁹ per cm and steradian.", "The line at 403 cm⁻¹ is 78% as strong as the strongest, so the calculation's error could make them change places.", "In the vibration at 141 cm⁻¹, with the largest move of an atom taken as 0.1 Å, the first-order changes of length include −0.05 to +0.05 Å for Gd–O (2.20 to 2.54 Å long, and changing most at 2.38) and −0.09 to +0.09 Å for Ba–O (2.72 to 3.10 Å long, and changing most at 2.76).", "For the three strongest lines by the unsettled areas, the sites with at least 15% of the kinetic energy are: O4 (36%), O3 (29%) and O5 (23%) in the B1g line at 141 cm⁻¹; O5 (44%) and O4 (26%) in the Eg line at 403 cm⁻¹; Sc (68%) in the Eg line at 228 cm⁻¹. An element's sites are numbered in the structure's order.", "A separate calculation of its harmonic spectrum, by frozen waves, found no imaginary mode at its own wavevectors.", "The remaining notes are on the crystal's structure and ground state.", "The magnetic order is undecided, since the lowest states are too close to rank with confidence.", "The gap depends on the order: in r²SCAN and on the same k-points, another state, with a net moment of 3.5 μB per formula unit, has a gap that is 0.07 eV narrower."]}, "run_times": {"this_property": ["r²SCAN finite-difference Γ-point phonons with their ground state (48 atoms, 16 k-points, spin-polarised): 52 min on 16 vCPUs (Intel Xeon).", "PBEsol single point, 2 runs (48 atoms, spin-polarised): 28 s (16 k-points) and 44 s (64 k-points) on 16 vCPUs (Intel Xeon).", "PBEsol DFPT Raman tensors and χ⁽²⁾ with their ground state (48 atoms, 9 k-points, 72-point k-mesh for the field's response in a reduced basis, spin-polarised): 1.8 h on 32 vCPUs (Intel Xeon).", "PBEsol single point with band energies, 2 runs (48 atoms, 64 k-points, spin-polarised): 90 s (bands at 21 k-points) and 2.6 min (bands at 58 k-points) on 16 vCPUs (Intel Xeon).", "Together these used 72 vCPU-hours."]}}